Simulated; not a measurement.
{"formula": "BaTiV2O8", "space_group": "P-3m1", "property": "large polarons", "method": {"name": "r²SCAN, by Fröhlich's model and Feynman's solution of it, from the band masses, the Born charges and the vibrations at Γ", "program": "dft", "known_error": "In our tests on six simple semiconductors and halides, the electrons' coupling lay within 20% of the value that follows from measurements in five (listed by Devreese, arXiv:cond-mat/0004497) and was half of it in CuCl (whose measured phonon we took from memory), and holes, edges of d or f bands and compounds of Pb, Bi or Po weren't tested."}, "notes": ["Masses are in electron masses, at the polar phonons' energy from each band edge, and α is the Fröhlich coupling. The model leaves out short-range forces, which can trap a carrier whatever its α.", "The remaining notes are on the crystal's structure and ground state.", "In our tests on thirteen oxides of pentavalent V, the gap in r²SCAN was from 13% narrower than the measured one to 30% wider, and more often wider."], "caution": "Some of these results are doubtful; see the notes after them.", "structure": {"cell": {"a": 5.505, "c": 7.115}, "sites": [["Ba", "1a", 0, 0, 0], ["Ti", "1b", 0, 0, 0.5], ["V", "2d", "1/3", "2/3", 0.2603], ["O", "2d", "1/3", "2/3", 0.029], ["O", "6i", 0.1607, 0.8393, 0.3331]], "relaxed_in": "r²SCAN", "starting_structure": "a calculated one, made by putting other elements into a structure from the Materials Project or the Crystallography Open Database and relaxing it with the learned potential PET-OMat"}, "values": {"electron_frohlich_coupling": 2.91, "electron_polaron_binding_meV": 232, "electron_polaron_mass_m_e": 2.5, "hole_frohlich_coupling": 4.3, "hole_polaron_binding_meV": 343, "hole_polaron_mass_m_e": null, "mean_longitudinal_polar_phonon_meV": 78}, "ground_state": {"method": "r²SCAN", "program": "dft", "energy_above_hull_meV_per_atom": 0, "magnetic_order": "none"}, "notes_on_the_results": {"notes": ["ε∞ is 4.26 and ε₀ is 20.1, and 1/ε∞ − 1/ε₀, as a mean over directions, is 0.183. The longitudinal polar modes that screen most lie between 42 and 121 meV.", "Electrons, at Γ: the conductivity mass is 1.3, and α uses ⟨√m⟩² = 1.3, over 2 bands. Summed over the polar modes, α is 2.91, and with a mean phonon of 77 meV the length √(ħ/2mω) is 6.1 Å. The polaron is bound by 232 meV, and its mass is 2.5. The bands' mixing, which is left out, would make the polaron heavier. By direction and band, the masses run from about 0.65 to 3.5 or more, so one mass stands for them only roughly.", "Holes, at Γ: the conductivity mass is 2.3, and α uses ⟨√m⟩² = 2.9. Summed over the polar modes, α is 4.30, and with a mean phonon of 75 meV the length √(ħ/2mω) is 4.2 Å. The polaron is bound by 343 meV, and its mass is 13. With the band's anisotropy, the coupling is taken to add to the polaron's mass as α = 5.67 would in a round band. By direction and band, the masses run from about 1.5 to 20 or more, so one mass stands for them only roughly. The polaron's mass counts as no value, since at so strong a coupling it rises steeply with any error in α, and the carrier may trap itself.", "The lowest vibration at Γ, at 15 cm⁻¹, is too near zero to tell whether the crystal would distort."]}, "run_times": {"this_property": ["r²SCAN DFPT Γ-point phonons, permittivity and Born charges with their ground state (12 atoms, 100 k-points, further k-points of its own for the field's response): 25 s on 16 vCPUs (AMD EPYC).", "r²SCAN single point with band energies (12 atoms, 4×4×4 k-mesh, bands at 56 k-points): 12 s on 4 vCPUs (AMD EPYC).", "Together these used 7.5 vCPU-minutes."]}}